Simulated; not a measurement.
{"formula": "Ni4Pt15Cu", "space_group": "P4/mmm", "property": "orbital make-up of the electronic states", "method": {"name": "r²SCAN, with Löwdin's projections of the states", "program": "our DFT code", "known_error": "In our tests on 61 crystals, our DFT code and VASP agreed within 0.05 eV on a centre and 1 point on a share nine times in ten, but another choice of orbitals often changes a share by 10 to 60% of itself, and typically moves a centre by 0.1 eV, or by 0.3 for an early metal's d and 0.7 for a metal's p."}, "notes": ["Our DFT code projects the states on free atoms' orbitals, made orthogonal by Löwdin's method, and our own script averages over energy, so counts and shares are approximate.", "A shell's centre is the mean energy of the middle 80% of its filled states, over all its element's atoms, and its marks are the means around their 10% and 90% points. Its count includes its share of the bonds, so a formally empty shell has one too.", "Energies are from the Fermi level, and states are counted down to −12 eV. A shell may have gaps between its marks, so its centre is a mean and needn't be a level. Weight in a distant band can pull a mark far out, and the centre too.", "Densities of states are of both spins, and are converged to about 5%, except beside narrow peaks and in dips. Those at the Fermi level are averaged over about 0.1 eV, so beside a steep edge they take in its tail.", "The rest of the states lies in shells that aren't named, such as most elements' outer s, or in no orbital, as between the atoms. Most metals' empty p shells aren't projected on, so their neighbours' counts and shares take in part of that weight.", "These states are calculated without spin–orbit coupling, which would split Pt 5d.", "The remaining notes are on the crystal's structure and ground state.", "r²SCAN can give a metal moments that are too large, or that the real one lacks, and can choose the wrong order."], "values": {"filled_shells": {"Ni 3d": {"electrons_per_atom": 8.7, "centre_eV": -2.01, "lower_mark_eV": -4.2, "upper_mark_eV": -0.5}, "Pt 5d": {"electrons_per_atom": 8.9, "centre_eV": -3.61, "lower_mark_eV": -6.2, "upper_mark_eV": -0.9}, "Cu 3d": {"electrons_per_atom": 9.7, "centre_eV": -2.28, "lower_mark_eV": -4.1, "upper_mark_eV": -0.9}}, "states_at_the_fermi_level_per_eV_per_atom": 1.2, "mean_states_per_eV_per_atom_in_ranges_from_the_fermi_level": {"−1.5 to 0 eV": 1.41, "−0.3 to 0 eV": 1.05, "0 to 0.3 eV": 1.21, "0 to 1.5 eV": 0.6}, "shares_at_the_fermi_level_percent": {"Pt 5d": 61, "Ni 3d": 31, "Cu 3d": 1, "the rest": 6}, "states_at_the_fermi_level_per_eV_per_atom_of_its_element": {"Ni 3d": 1.86, "Pt 5d": 0.98, "Cu 3d": 0.28}}, "structure": {"cell": {"a": 3.854, "c": 19.272}, "sites": [["Ni", "2g", 0, 0, 0.2014], ["Ni", "2g", 0, 0, 0.3999], ["Pt", "1c", 0.5, 0.5, 0], ["Pt", "2e", 0, 0.5, 0.5], ["Pt", "2h", 0.5, 0.5, 0.2002], ["Pt", "2h", 0.5, 0.5, 0.4001], ["Pt", "4i", 0, 0.5, 0.1008], ["Pt", "4i", 0, 0.5, 0.3], ["Cu", "1a", 0, 0, 0]], "relaxed_in": "r²SCAN", "starting_structure": "a calculated one from the Alexandria database"}, "ground_state": {"method": "r²SCAN", "program": "our DFT code", "energy_above_hull_meV_per_atom": 13, "magnetic_order": "antiferromagnetic"}, "notes_on_the_results": {"notes": ["Within 1.5 eV of the Fermi level the density of states, per eV and atom and averaged over about 0.1 eV, is highest (1.91) at −0.90 eV. Within 1.5 eV of the Fermi level it is lowest (0.17) at the upper end of that range."]}, "run_times": {"this_property": ["Our DFT code, r²SCAN single point with density of states (40 atoms, 147 k-points, 576-point k-mesh for the density of states, spin-polarised): 8.1 min on 16 vCPUs (Intel Xeon)."]}}